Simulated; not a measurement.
{"formula": "Ca3BN3", "space_group": "P4/mmm", "property": "surface energy and band edges", "of": {"face": "(1 1 0)", "termination": "Ca3BN3, with Ca3BN3 at 2.51 Å beneath it as cut"}, "method": {"name": "r²SCAN on a slab, with HSE06 for the band edges that are marked so", "program": "dft", "known_error": "In our tests on ten faces, ionisation energies were on average 0.4 eV off in HSE06 and 0.8 in r²SCAN, and up to 1.1 and 1.7 too low (MgO), and seven faces' affinities 0.3 and 0.4 eV off on average, and up to 0.9 and 1.2; the surface energy is untested."}, "notes": ["The cut breaks 14.8 Ca–N (2.51 to 2.55 Å) bonds per nm², for the two new faces together.", "The slab is bare and stoichiometric. A learned potential (PET-OMat) chose its cut and starting positions, from which r²SCAN relaxed it, with its middle held. A reconstruction may have been missed."], "values": {"surface_energy_J_per_m2": 0.69, "ionisation_energy_eV": 2.56, "electron_affinity_eV": 1.68, "ionisation_energy_hse06_eV": 2.86, "electron_affinity_hse06_eV": 1.53, "gap_at_face_eV": 0.88, "tensile_surface_stress_averaged_over_directions_N_per_m": 1.6, "outer_atoms_move_out_from_slab_middle_A": {"Ca": {"least": -0.11, "greatest": 0.01}, "B": 0.0, "N": -0.06}}, "structure": {"cell": {"a": 3.548, "c": 8.108}, "sites": [["Ca", "1a", 0, 0, 0], ["Ca", "2h", 0.5, 0.5, 0.2771], ["B", "1b", 0, 0, 0.5], ["N", "1c", 0.5, 0.5, 0], ["N", "2g", 0, 0, 0.334]], "relaxed_in": "r²SCAN", "starting_structure": "a measured one from the Crystallography Open Database", "slab": {"atoms": 49, "thickness_A": 17.6, "surface_cell": {"a": 5.02, "b": 8.11, "gamma": 90.0}}}, "ground_state": {"method": "r²SCAN", "program": "dft", "energy_above_hull_meV_per_atom": 0, "magnetic_order": "none"}, "notes_on_the_results": {"notes": ["The remaining notes are on the crystal's structure and ground state.", "At its size, the gap in r²SCAN is typically 20 to 40% too narrow, by our tests, and can be under half the real one."]}, "run_times": {"this_property": ["The learned potential PET-OMat, first guess at the structure, which DFT may not use (7 atoms): 8 s on 4 vCPUs (Intel Xeon).", "The learned potential PET-OMat, screening and relaxations of candidate slabs, 3 runs (at most 128 atoms): from 75 s (1 face) to 7.4 min (13 faces) on 16 vCPUs (AMD EPYC), summing to 11 min.", "r²SCAN relaxation in a fixed cell (35 atoms, 15 k-points, cell with vacuum, 5 steps): 44 s on 4 vCPUs (Intel Xeon Platinum 8488C).", "r²SCAN relaxation in a fixed cell, 5 runs (cell with vacuum): from 17 s (49 atoms, 15 k-points, 2 steps) to 2.0 min (154 atoms, 6 k-points, 5 steps) on 16 vCPUs (AMD EPYC), summing to 5.2 min.", "r²SCAN single point, 5 runs: from 11 s (7 atoms, 336 k-points) to 53 s (35 atoms, 24 k-points, cell with vacuum) on 4 vCPUs, summing to 2.2 min.", "r²SCAN single point, 11 runs: from 17 s (56 atoms, 9 k-points, cell with vacuum) to 2.3 min (154 atoms, 8 k-points, cell with vacuum) on 16 vCPUs (AMD EPYC), summing to 10 min.", "r²SCAN single point with band energies, 3 runs (cell with vacuum): from 54 s (49 atoms, 24 k-points, bands at 22 k-points) to 3.8 min (154 atoms, 8 k-points, bands at 14 k-points) on 16 vCPUs (AMD EPYC), summing to 5.9 min.", "r²SCAN single point with band energies, 2 runs (7 atoms, bands at 1 k-point): 5 s (144 k-points) and 7 s (216 k-points) on 4 vCPUs (AMD EPYC).", "HSE06 single point (7 atoms, 144 k-points): 8 s on 16 vCPUs (Intel Xeon).", "HSE06 single point, 2 runs (cell with vacuum): 6.0 min (35 atoms, 8 k-points) and 40 min (56 atoms, 9 k-points) on 16 vCPUs (AMD EPYC).", "HSE06 single point (98 atoms, 3 k-points, cell with vacuum): 55 min on 32 vCPUs (AMD EPYC).", "Together these used 50 vCPU-hours.", "These runs were for 4 cuts of its faces together."]}}